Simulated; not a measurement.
{"formula": "Ni2TeSe", "space_group": "Cm", "property": "band gap", "method": {"name": "HSE06, without phonons or spin–orbit coupling", "program": "dft", "known_error": "In our tests HSE06 closed several narrow gaps, of up to 0.3 eV, and an optical one of 0.75 eV. A zero can also be false where the real crystal has a lower symmetry."}, "notes": ["The calculation keeps the crystal's symmetry, so it could miss a gap that needs orbitals or charges to order, or atoms to pair."], "values": {"band_gap_eV": 0.0, "band_gap_with_spin_orbit_eV": null}, "structure": {"cell": {"a": 12.769, "b": 4.002, "c": 6.601, "beta": 106.96}, "sites": [["Ni", "2a", 0, 0, 0], ["Ni", "2a", 0.206, 0, 0.0172], ["Ni", "2a", 0.4639, 0, 0.7662], ["Ni", "2a", 0.714, 0, 0.4716], ["Te", "2a", 0.4064, 0, 0.1003], ["Te", "2a", 0.6597, 0, 0.7965], ["Se", "2a", 0.1481, 0, 0.311], ["Se", "2a", 0.8978, 0, 0.6167]], "relaxed_in": "r²SCAN", "starting_structure": "a calculated one from the Alexandria database"}, "ground_state": {"method": "r²SCAN", "program": "dft", "energy_above_hull_meV_per_atom": 74, "band_gap_eV": 0.0, "band_gap_with_spin_orbit_eV": 0.0, "magnetic_order": "none"}, "notes_on_the_results": {"notes": ["HSE06 with spin–orbit coupling wasn't run, since so plain a metal would have no gap with it either."]}, "run_times": {"this_property": ["HSE06 single point with band energies (8 atoms, 108 k-points, bands at 11 k-points): 50 s on 16 vCPUs (AMD EPYC).", "HSE06 single point (8 atoms, 108 k-points): 29 s on 16 vCPUs (AMD EPYC).", "Together these used 21 vCPU-minutes."]}}